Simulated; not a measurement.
{"series": "Responses to fields and strains: ZrO2 with n Ge on cation sites, in a cell of 32 formula units, with the dopants in quasi-random arrangement 2, stress-free", "what_changes": "the number n", "about": "These values are gathered from the members' own records, and the series may have further members that aren't given here. A pair of members is compared in the methods that have both. The methods disagree on it if two put it in opposite orders, each by more than any stated margin, and it's otherwise too close to tell if one is within that margin. Signs are counted likewise. A percentage is null where the mean size is within the margin. Agreement between methods doesn't show that they're right.", "quantities": [{"quantity": "the polar phase's mean static permittivity", "methods_and_checks": ["DFT, for one domain at 0 K, from structures that the learned potential PET-MAD proposed. Each functional has its own relaxations. Against measurements, the static permittivity of stress-free cells in r²SCAN+rVV10 had errors of −31 to +145% (8 values) in HfO2 and its alloys and −11 to +27% (6 values) in ZrO2 and its alloys."], "members": [{"member": "n = 0 (Zr32O64)", "r²SCAN+rVV10": 25.0, "r²SCAN": 25.8, "PBEsol": 26.4, "LDA": 24.5, "HSE06": 24.8}, {"member": "n = 2 (Zr30Ge2O64)", "r²SCAN+rVV10": 26.3, "r²SCAN": 27.2, "PBEsol": 27.4, "LDA": 25.5, "HSE06": 26.2}, {"member": "n = 4 (Zr28Ge4O64)", "note": "No value in r²SCAN+rVV10. It relaxed to a structure nearer to the tetragonal phase."}], "agreement": {"margin": 0.3, "all methods": {"on_each_member's_sign": {"agree": 2, "disagree": 0}, "on_each_pair's_order": {"agree": 1, "disagree": 0}}, "r²SCAN against r²SCAN+rVV10": {"on_each_member's_sign": {"agree": 2, "disagree": 0}, "on_each_pair's_order": {"agree": 1, "disagree": 0}, "mean_difference": 0.85, "mean_absolute_difference_as_percent_of_the_mean_size": 3.3, "mean_absolute_difference_in_changes_between_members_as_percent_of_their_mean_size": 7.7}, "PBEsol against r²SCAN+rVV10": {"on_each_member's_sign": {"agree": 2, "disagree": 0}, "on_each_pair's_order": {"agree": 1, "disagree": 0}, "mean_difference": 1.25, "mean_absolute_difference_as_percent_of_the_mean_size": 4.9, "mean_absolute_difference_in_changes_between_members_as_percent_of_their_mean_size": 23.1}, "LDA against r²SCAN+rVV10": {"on_each_member's_sign": {"agree": 2, "disagree": 0}, "on_each_pair's_order": {"agree": 1, "disagree": 0}, "mean_difference": -0.65, "mean_absolute_difference_as_percent_of_the_mean_size": 2.5, "mean_absolute_difference_in_changes_between_members_as_percent_of_their_mean_size": 23.1}, "HSE06 against r²SCAN+rVV10": {"on_each_member's_sign": {"agree": 2, "disagree": 0}, "on_each_pair's_order": {"agree": 1, "disagree": 0}, "mean_difference": -0.15, "mean_absolute_difference_as_percent_of_the_mean_size": 0.6, "mean_absolute_difference_in_changes_between_members_as_percent_of_their_mean_size": 7.7}}}, {"quantity": "the polar phase's e33, in C/m²", "methods_and_checks": ["DFT, for one domain at 0 K, from structures that the learned potential PET-MAD proposed. Each functional has its own relaxations. Signs are for an axis along the polarisation, as counted from the fluorite structure. This quantity wasn't checked against measurements in HfO2 or ZrO2."], "members": [{"member": "n = 0 (Zr32O64)", "r²SCAN+rVV10": -1.66, "r²SCAN": -1.48, "PBEsol": -1.56, "LDA": -1.78, "HSE06": -1.41}, {"member": "n = 2 (Zr30Ge2O64)", "r²SCAN+rVV10": -1.97, "r²SCAN": -1.83, "PBEsol": -1.85, "LDA": -2.02, "HSE06": -1.79}, {"member": "n = 4 (Zr28Ge4O64)", "note": "No value in r²SCAN+rVV10. It relaxed to a structure nearer to the tetragonal phase."}], "agreement": {"margin": 0.015, "all methods": {"on_each_member's_sign": {"agree": 2, "disagree": 0}, "on_each_pair's_order": {"agree": 1, "disagree": 0}}, "r²SCAN against r²SCAN+rVV10": {"on_each_member's_sign": {"agree": 2, "disagree": 0}, "on_each_pair's_order": {"agree": 1, "disagree": 0}, "mean_difference": 0.16, "mean_absolute_difference_as_percent_of_the_mean_size": 8.8, "mean_absolute_difference_in_changes_between_members_as_percent_of_their_mean_size": 12.9}, "PBEsol against r²SCAN+rVV10": {"on_each_member's_sign": {"agree": 2, "disagree": 0}, "on_each_pair's_order": {"agree": 1, "disagree": 0}, "mean_difference": 0.11, "mean_absolute_difference_as_percent_of_the_mean_size": 6.1, "mean_absolute_difference_in_changes_between_members_as_percent_of_their_mean_size": 6.5}, "LDA against r²SCAN+rVV10": {"on_each_member's_sign": {"agree": 2, "disagree": 0}, "on_each_pair's_order": {"agree": 1, "disagree": 0}, "mean_difference": -0.085, "mean_absolute_difference_as_percent_of_the_mean_size": 4.7, "mean_absolute_difference_in_changes_between_members_as_percent_of_their_mean_size": 22.6}, "HSE06 against r²SCAN+rVV10": {"on_each_member's_sign": {"agree": 2, "disagree": 0}, "on_each_pair's_order": {"agree": 1, "disagree": 0}, "mean_difference": 0.215, "mean_absolute_difference_as_percent_of_the_mean_size": 11.8, "mean_absolute_difference_in_changes_between_members_as_percent_of_their_mean_size": 22.6}}}, {"quantity": "the polar phase's d33 with its plane clamped, in pm/V", "methods_and_checks": ["DFT, for one domain at 0 K, from structures that the learned potential PET-MAD proposed. Each functional has its own relaxations. Signs are for an axis along the polarisation, as counted from the fluorite structure. This quantity wasn't checked against measurements in HfO2 or ZrO2."], "members": [{"member": "n = 0 (Zr32O64)", "r²SCAN+rVV10": -4.43, "r²SCAN": -3.9, "PBEsol": -4.29, "LDA": -4.76, "HSE06": -3.56}, {"member": "n = 2 (Zr30Ge2O64)", "r²SCAN+rVV10": -5.24, "r²SCAN": -4.87, "PBEsol": -5.1, "LDA": -5.36, "HSE06": -4.65}, {"member": "n = 4 (Zr28Ge4O64)", "note": "No value in r²SCAN+rVV10. It relaxed to a structure nearer to the tetragonal phase."}], "agreement": {"margin": 0.05, "all methods": {"on_each_member's_sign": {"agree": 2, "disagree": 0}, "on_each_pair's_order": {"agree": 1, "disagree": 0}}, "r²SCAN against r²SCAN+rVV10": {"on_each_member's_sign": {"agree": 2, "disagree": 0}, "on_each_pair's_order": {"agree": 1, "disagree": 0}, "mean_difference": 0.45, "mean_absolute_difference_as_percent_of_the_mean_size": 9.3, "mean_absolute_difference_in_changes_between_members_as_percent_of_their_mean_size": 19.8}, "PBEsol against r²SCAN+rVV10": {"on_each_member's_sign": {"agree": 2, "disagree": 0}, "on_each_pair's_order": {"agree": 1, "disagree": 0}, "mean_difference": 0.14, "mean_absolute_difference_as_percent_of_the_mean_size": 2.9, "mean_absolute_difference_in_changes_between_members_as_percent_of_their_mean_size": 0.0}, "LDA against r²SCAN+rVV10": {"on_each_member's_sign": {"agree": 2, "disagree": 0}, "on_each_pair's_order": {"agree": 1, "disagree": 0}, "mean_difference": -0.225, "mean_absolute_difference_as_percent_of_the_mean_size": 4.7, "mean_absolute_difference_in_changes_between_members_as_percent_of_their_mean_size": 25.9}, "HSE06 against r²SCAN+rVV10": {"on_each_member's_sign": {"agree": 2, "disagree": 0}, "on_each_pair's_order": {"agree": 1, "disagree": 0}, "mean_difference": 0.73, "mean_absolute_difference_as_percent_of_the_mean_size": 15.1, "mean_absolute_difference_in_changes_between_members_as_percent_of_their_mean_size": 34.6}}}, {"quantity": "the tetragonal phase's mean static permittivity", "methods_and_checks": ["DFT, for one domain at 0 K, from structures that the learned potential PET-MAD proposed. Each functional has its own relaxations. Against measurements, the static permittivity of stress-free cells in r²SCAN+rVV10 had errors of −31 to +145% (8 values) in HfO2 and its alloys and −11 to +27% (6 values) in ZrO2 and its alloys."], "members": [{"member": "n = 0 (Zr32O64)", "r²SCAN+rVV10": 48.7, "r²SCAN": 56.8, "PBEsol": 51.5, "LDA": 40.2, "HSE06": 52.3}, {"member": "n = 2 (Zr30Ge2O64)", "r²SCAN+rVV10": 43.3, "r²SCAN": 50.0, "PBEsol": 46.5, "LDA": 37.7, "HSE06": 49.1}, {"member": "n = 4 (Zr28Ge4O64)", "r²SCAN+rVV10": 37.1, "r²SCAN": 41.6, "PBEsol": 39.1, "LDA": 33.5, "HSE06": 41.6}], "agreement": {"margin": 0.4, "all methods": {"on_each_member's_sign": {"agree": 3, "disagree": 0}, "on_each_pair's_order": {"agree": 3, "disagree": 0}}, "r²SCAN against r²SCAN+rVV10": {"on_each_member's_sign": {"agree": 3, "disagree": 0}, "on_each_pair's_order": {"agree": 3, "disagree": 0}, "mean_difference": 6.43, "mean_absolute_difference_as_percent_of_the_mean_size": 14.9, "mean_absolute_difference_in_changes_between_members_as_percent_of_their_mean_size": 31.0}, "PBEsol against r²SCAN+rVV10": {"on_each_member's_sign": {"agree": 3, "disagree": 0}, "on_each_pair's_order": {"agree": 3, "disagree": 0}, "mean_difference": 2.67, "mean_absolute_difference_as_percent_of_the_mean_size": 6.2, "mean_absolute_difference_in_changes_between_members_as_percent_of_their_mean_size": 10.3}, "LDA against r²SCAN+rVV10": {"on_each_member's_sign": {"agree": 3, "disagree": 0}, "on_each_pair's_order": {"agree": 3, "disagree": 0}, "mean_difference": -5.9, "mean_absolute_difference_as_percent_of_the_mean_size": 13.7, "mean_absolute_difference_in_changes_between_members_as_percent_of_their_mean_size": 42.2}, "HSE06 against r²SCAN+rVV10": {"on_each_member's_sign": {"agree": 3, "disagree": 0}, "on_each_pair's_order": {"agree": 3, "disagree": 0}, "mean_difference": 4.63, "mean_absolute_difference_as_percent_of_the_mean_size": 10.8, "mean_absolute_difference_in_changes_between_members_as_percent_of_their_mean_size": 19.0}}}, {"quantity": "the monoclinic phase's mean static permittivity", "methods_and_checks": ["DFT, for one domain at 0 K, from structures that the learned potential PET-MAD proposed. Each functional has its own relaxations. Against measurements, the static permittivity of stress-free cells in r²SCAN+rVV10 had errors of −31 to +145% (8 values) in HfO2 and its alloys and −11 to +27% (6 values) in ZrO2 and its alloys."], "members": [{"member": "n = 0 (Zr32O64)", "r²SCAN+rVV10": 19.8, "r²SCAN": 20.1, "PBEsol": 20.6, "LDA": 19.5, "HSE06": 19.2}, {"member": "n = 2 (Zr30Ge2O64)", "r²SCAN+rVV10": 19.8, "r²SCAN": 20.2, "PBEsol": 20.6, "LDA": 19.5, "HSE06": 19.5}, {"member": "n = 4 (Zr28Ge4O64)", "note": "In r²SCAN+rVV10 the monoclinic cell lies 25% of the way from the pure phase to the polar phase, so its permittivity can be far from an undistorted one's.", "r²SCAN+rVV10": 20.1, "r²SCAN": 20.4, "PBEsol": 20.5, "LDA": 19.4, "HSE06": 19.5}], "agreement": {"margin": 0.2, "all methods": {"on_each_member's_sign": {"agree": 3, "disagree": 0}, "on_each_pair's_order": {"agree": 0, "disagree": 0, "too_close_to_tell": 3}}, "r²SCAN against r²SCAN+rVV10": {"on_each_member's_sign": {"agree": 3, "disagree": 0}, "on_each_pair's_order": {"agree": 1, "disagree": 0, "too_close_to_tell": 2}, "mean_difference": 0.333, "mean_absolute_difference_as_percent_of_the_mean_size": 1.7, "mean_absolute_difference_in_changes_between_members_as_percent_of_their_mean_size": 33.3}, "PBEsol against r²SCAN+rVV10": {"on_each_member's_sign": {"agree": 3, "disagree": 0}, "on_each_pair's_order": {"agree": 0, "disagree": 0, "too_close_to_tell": 3}, "mean_difference": 0.667, "mean_absolute_difference_as_percent_of_the_mean_size": 3.4, "mean_absolute_difference_in_changes_between_members_as_percent_of_their_mean_size": 133.3}, "LDA against r²SCAN+rVV10": {"on_each_member's_sign": {"agree": 3, "disagree": 0}, "on_each_pair's_order": {"agree": 0, "disagree": 0, "too_close_to_tell": 3}, "mean_difference": -0.433, "mean_absolute_difference_as_percent_of_the_mean_size": 2.2, "mean_absolute_difference_in_changes_between_members_as_percent_of_their_mean_size": 133.3}, "HSE06 against r²SCAN+rVV10": {"on_each_member's_sign": {"agree": 3, "disagree": 0}, "on_each_pair's_order": {"agree": 1, "disagree": 0, "too_close_to_tell": 2}, "mean_difference": -0.5, "mean_absolute_difference_as_percent_of_the_mean_size": 2.5, "mean_absolute_difference_in_changes_between_members_as_percent_of_their_mean_size": 100.0}}}]}